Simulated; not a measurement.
{"formula": "SrBi2Ta2O9", "space_group": "Cmc2_1", "property": "electric field gradients and quadrupole couplings", "method": {"name": "r²SCAN", "program": "dft", "known_error": "In our tests on 74 crystals, 83 quadrupole couplings of various elements lay typically 10% from the measured ones, and within 25% four times in five, though small ones can be far off."}, "notes": ["The gradients are for atoms at rest. Vzz is the tensor's principal value of largest size. A coupling is the size of eQVzz/h, for the isotope's tabulated quadrupole moment Q (Stone, IAEA, INDC(NDS)-0833, 2021, and for Bi arXiv:2503.19488). A site's number counts its element's sites in the structure's order. The gradients are calculated with harder PAW data than usual, which can change the gradients at elements other than Bi by about a tenth.", "Spin–orbit coupling is left out, which can move the gradients at and beside Bi and Ta. In our tests it moved some heavy elements' by next to nothing, and Bi's in Bi₂Se₃ by over half."], "caution": "Some of these results are doubtful; see the notes after them.", "structure": {"cell": {"a": 25.135, "b": 5.552, "c": 5.558}, "sites": [["Sr", "4a", 0, 0.2479, 0], ["Bi", "8b", 0.1999, 0.2819, 0.0868], ["Ta", "8b", 0.0833, 0.2521, 0.497], ["O", "4a", 0, 0.2068, 0.4828], ["O", "8b", 0.0675, 0.491, 0.7453], ["O", "8b", 0.0836, 0.0133, 0.2252], ["O", "8b", 0.1567, 0.3169, 0.4772], ["O", "8b", 0.2502, 0.0203, 0.2955]], "relaxed_in": "r²SCAN", "starting_structure": "a measured one from the Crystallography Open Database"}, "values": {"sites": {"Sr": {"Vzz_1e21_V_per_m2": -2.86, "asymmetry": 0.42, "isotope": "87Sr", "quadrupole_coupling_size_MHz": 21.1, "highest_NQR_line_MHz": 3.47}, "Bi": {"Vzz_1e21_V_per_m2": -47.9, "asymmetry": 0.44, "Vzz_axis": "at 15° to its shortest bond (to O)", "isotope": "209Bi", "quadrupole_coupling_size_MHz": 489, "highest_NQR_line_MHz": 80.2}, "Ta": {"Vzz_1e21_V_per_m2": -9.95, "asymmetry": 0.7, "isotope": "181Ta", "quadrupole_coupling_size_MHz": 763, "highest_NQR_line_MHz": 155}, "O1": {"Vzz_1e21_V_per_m2": 2.83, "asymmetry": 0.31, "isotope": "17O", "quadrupole_coupling_size_MHz": 1.75, "highest_NQR_line_MHz": 0.515}, "O2": {"Vzz_1e21_V_per_m2": 2.58, "asymmetry": 0.79, "isotope": "17O", "quadrupole_coupling_size_MHz": 1.6, "highest_NQR_line_MHz": 0.437}, "O3": {"Vzz_1e21_V_per_m2": 1.85, "asymmetry": 0.18, "isotope": "17O", "quadrupole_coupling_size_MHz": 1.14, "highest_NQR_line_MHz": 0.341}, "O4": {"Vzz_1e21_V_per_m2": -2.64, "asymmetry": 0.93, "isotope": "17O", "quadrupole_coupling_size_MHz": 1.64, "highest_NQR_line_MHz": 0.437}, "O5": {"Vzz_1e21_V_per_m2": -4.29, "asymmetry": 0.89, "isotope": "17O", "quadrupole_coupling_size_MHz": 2.66, "highest_NQR_line_MHz": 0.715}}}, "ground_state": {"method": "r²SCAN", "program": "dft", "energy_above_hull_meV_per_atom": 0, "magnetic_order": "none"}, "notes_on_the_results": {"notes": ["By Löwdin's projections, Bi's p orbital along the axis of Vzz holds 0.62 electrons, and the two across it 0.50 each on average. These counts move charge from anions to cations, so they compare only between sites with like neighbours, and to about 0.03 electron. So small an imbalance says little about the gradient.", "Where the asymmetry is near 1, Vzz's sign and axis say little.", "The remaining notes are on the crystal's structure and ground state.", "Without spin–orbit coupling, a wide gap in r²SCAN of an oxide of Bi is typically within about 10% of the measured edge of absorption."]}, "run_times": {"this_property": ["r²SCAN single point with electric field gradients (28 atoms, 100 k-points, 800 eV cutoff): 35 s on 16 vCPUs (AMD EPYC).", "r²SCAN single point (28 atoms, 100 k-points): 26 s on 16 vCPUs (Intel Xeon).", "Together these used 16 vCPU-minutes."]}}